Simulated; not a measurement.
{"formula": "MnNbTe4", "space_group": "P2/m", "property": "orbital make-up of the electronic states", "method": {"name": "r²SCAN+rVV10, with Löwdin's projections of the states", "program": "our DFT code", "known_error": "In our tests on 61 crystals, our DFT code and VASP agreed within 0.05 eV on a centre and 1 point on a share nine times in ten, but another choice of orbitals often changes a share by 10 to 60% of itself, and typically moves a centre by 0.1 eV, or by 0.3 for an early metal's d and 0.7 for a metal's p."}, "notes": ["Our DFT code projects the states on free atoms' orbitals, made orthogonal by Löwdin's method, and our own script averages over energy, so counts and shares are approximate.", "A shell's centre is the mean energy of the middle 80% of its filled states, over all its element's atoms, and its marks are the means around their 10% and 90% points. Its count includes its share of the bonds, so a formally empty shell has one too.", "Energies are from the Fermi level, and states are counted down to −12 eV, or −17 for Nb 4d, Te 5s and Te 5p. A shell may have gaps between its marks, so its centre is a mean and needn't be a level. Weight in a distant band can pull a mark far out, and the centre too.", "Densities of states are of both spins, and are converged to about 5%, except beside narrow peaks and in dips. Those at the Fermi level are averaged over about 0.1 eV, so beside a steep edge they take in its tail.", "The rest of the states lies in shells that aren't named, such as most elements' outer s, or in no orbital, as between the atoms. Most metals' empty p shells aren't projected on, so their neighbours' counts and shares take in part of that weight.", "These states are calculated without spin–orbit coupling, which would split Te 5p.", "The remaining notes are on the crystal's structure and ground state.", "r²SCAN+rVV10 can give a metal moments that are too large, or that the real one lacks, and can choose the wrong order."], "caution": "The crystal's structure or ground state is in some doubt; see the notes after the results.", "structure": {"cell": {"a": 6.834, "b": 3.802, "c": 6.391, "beta": 90.52}, "sites": [["Mn", "1a", 0, 0, 0], ["Nb", "1e", 0.5, 0.5, 0], ["Te", "2m", 0.3337, 0, 0.2661], ["Te", "2n", 0.1604, 0.5, 0.752]], "relaxed_in": "r²SCAN+rVV10", "starting_structure": "a calculated one from the Alexandria database"}, "values": {"filled_shells": {"Mn 3d": {"electrons_per_atom": 5.5, "centre_eV": -3.41, "lower_mark_eV": -4.5, "upper_mark_eV": -1.7}, "Nb 4d": {"electrons_per_atom": 4.2, "centre_eV": -2.61, "lower_mark_eV": null, "upper_mark_eV": -0.5}, "Te 5s": {"electrons_per_atom": 1.8, "centre_eV": -11.25, "lower_mark_eV": -12.1, "upper_mark_eV": -8.1}, "Te 5p": {"electrons_per_atom": 4.3, "centre_eV": -2.86, "lower_mark_eV": -4.8, "upper_mark_eV": -0.9}}, "states_at_the_fermi_level_per_eV_per_atom": 0.37, "mean_states_per_eV_per_atom_in_ranges_from_the_fermi_level": {"−1.5 to 0 eV": 0.57, "−0.3 to 0 eV": 0.41, "0 to 0.3 eV": 0.34, "0 to 1.5 eV": 0.66}, "shares_at_the_fermi_level_percent": {"Te 5p": 53, "Nb 4d": 35, "Mn 3d": 7, "Te 5s": 1, "the rest": 3}, "states_at_the_fermi_level_per_eV_per_atom_of_its_element": {"Mn 3d": 0.16, "Nb 4d": 0.76, "Te 5s": 0.008, "Te 5p": 0.29}}, "ground_state": {"method": "r²SCAN+rVV10", "program": "our DFT code", "energy_above_hull_meV_per_atom": 65, "magnetic_order": "ferromagnetic", "kind_of_order_is_decided_in_this_method": false}, "notes_on_the_results": {"notes": ["Part of Nb 4d lies far down, among the s bands, which pull its lower mark down to −6.9 eV, so that isn't given as a value.", "Within 1.5 eV of the Fermi level the density of states, per eV and atom and averaged over about 0.1 eV, is highest (0.95) at +1.00 eV. Within 1.5 eV of the Fermi level it is lowest (0.33) at +0.10 eV.", "The remaining notes are on the crystal's structure and ground state.", "The magnetic order is undecided, since the lowest states are too close to rank with confidence."]}, "run_times": {"this_property": ["Our DFT code, r²SCAN+rVV10 single point with density of states (6 atoms, 270 k-points, 1,870-point k-mesh for the density of states, spin-polarised): 85 s on 16 vCPUs (Intel Xeon)."]}}